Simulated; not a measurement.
{"formula": "Ca2PbCdCl8", "space_group": "P2/m", "property": "band gap", "method": {"name": "HSE06, without phonons or spin–orbit coupling, but for the values that name the coupling", "program": "dft", "known_error": "In our tests on ten halides of Tl or Pb, HSE06 without spin–orbit coupling missed the measured gap by 0.3 eV on average, either way."}, "notes": ["HSE06's band edges were sought on its k-mesh, at points where the ground state's bands lie at or near their edges, and where its own levels pointed to a narrower gap. So a place that symmetry doesn't fix is usually taken from those bands, and is only rough.", "The change that spin–orbit coupling makes to the gap is from HSE06 made self-consistent with it.", "In our tests on five halides of Tl or Pb, HSE06's gap with the coupling was 0.4 to 1.0 eV narrower than the measured one.", "Coordinates of k are in the reciprocal axes of the conventional cell."], "structure": {"cell": {"a": 6.174, "b": 8.303, "c": 6.455, "beta": 90.13}, "sites": [["Ca", "2i", 0, 0.2581, 0], ["Pb", "1g", 0.5, 0, 0.5], ["Cd", "1h", 0.5, 0.5, 0.5], ["Cl", "2m", 0.2338, 0, 0.8609], ["Cl", "2n", 0.2465, 0.5, 0.8363], ["Cl", "4o", 0.2574, 0.2706, 0.3446]], "relaxed_in": "r²SCAN+rVV10", "starting_structure": "a calculated one from the Alexandria database"}, "values": {"band_gap_eV": 4.97, "gap_type": "indirect", "valence_top_at": "zone-boundary point k = (0.5, 0.5, 0)", "conduction_bottom_at": "near k = (0.07, 0, 0.14)", "least_direct_gap_eV": 5.2, "least_direct_gap_at": "zone-boundary point k = (0.5, 0, 0)", "band_gap_with_spin_orbit_eV": 4.34, "least_direct_gap_with_spin_orbit_eV": 4.54}, "ground_state": {"method": "r²SCAN+rVV10", "program": "dft", "energy_above_hull_meV_per_atom": 36, "band_gap_eV": 4.31, "band_gap_with_spin_orbit_eV": 3.73, "magnetic_order": "none"}, "run_times": {"this_property": ["HSE06 single point with band energies, 2 runs (12 atoms): 6 s (12 k-points, bands at 3 k-points) and 10 s (3×3×3 k-mesh, bands at 9 k-points) on 16 vCPUs (AMD EPYC).", "HSE06+SOC single point with band energies (12 atoms, 12 k-points, bands at 3 k-points): 60 s on 16 vCPUs (Intel Xeon).", "Together these used 20 vCPU-minutes."]}}